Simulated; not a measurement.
{"formula": "Cs2TaClF6", "space_group": "C2/m", "property": "band gap", "method": {"name": "HSE06, without phonons or spin–orbit coupling, but for the values that name the coupling", "program": "dft", "known_error": "We have no test on such crystals, and in our tests on other compounds of early transition metals HSE06 was usually wider than the measured gap, mostly an edge of absorption, by 0.4 to 1.0 eV."}, "notes": ["The change that spin–orbit coupling makes to the gap is from HSE06 made self-consistent with it.", "Coordinates of k are in the reciprocal axes of the conventional cell."], "values": {"band_gap_eV": 4.64, "gap_type": "direct", "valence_top_at": "zone-boundary point k = (1, 0, 0)", "conduction_bottom_at": "zone-boundary point k = (1, 0, 0)", "least_direct_gap_eV": 4.64, "band_gap_with_spin_orbit_eV": 4.53, "least_direct_gap_with_spin_orbit_eV": 4.53}, "structure": {"cell": {"a": 10.75, "b": 5.567, "c": 8.181, "beta": 111.99}, "sites": [["Cs", "4i", 0.215, 0, 0.6796], ["Ta", "2a", 0, 0, 0], ["Cl", "2d", 0, 0.5, 0.5], ["F", "4i", 0.1088, 0, 0.2474], ["F", "8j", 0.1113, 0.2405, 0.9617]], "relaxed_in": "r²SCAN", "starting_structure": "a calculated one from the Alexandria database"}, "ground_state": {"method": "r²SCAN", "program": "dft", "energy_above_hull_meV_per_atom": 38, "band_gap_eV": 3.66, "band_gap_with_spin_orbit_eV": 3.53, "magnetic_order": "none"}, "notes_on_the_results": {"notes": ["The remaining notes are on the crystal's structure and ground state.", "The crystal's relaxation began in space group P-1 with 10 atoms in the primitive cell, and ended within 0.03 Å of the higher symmetry of space group C2/m."]}, "run_times": {"this_property": ["HSE06 single point with band energies, 2 runs (10 atoms): 8 s (24 k-points, bands at 5 k-points) and 12 s (18 k-points, bands at 2 k-points) on 16 vCPUs (Intel Xeon).", "HSE06+SOC single point with band energies (10 atoms, 18 k-points, bands at 2 k-points): 48 s on 16 vCPUs (Intel Xeon).", "Together these used 18 vCPU-minutes."]}}